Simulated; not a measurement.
{"title": "Selective deposition: the packing of a layer of HCOOH [formic acid] on amorphous HfO₂ with 6.7 OH per nm²", "series": [{"series": "Selective deposition: a layer of HCOOH [formic acid] on each surface", "what_changes": "the surface"}, {"series": "Selective deposition: a layer of each inhibitor on amorphous HfO₂ with 6.7 OH per nm²", "what_changes": "the inhibitor"}], "layer": "a layer of CHO₂ from HCOOH, held by O–Hf bonds, in place of some of the face's OH", "equation": "HCOOH + OH* → CHO₂* + H₂O", "notation": "A star marks what is bound to the surface.", "method": {"slab": "The slab was cut from a glass that the learned potential PET-MAD-S 1.6 quenched from the melt, and that r²SCAN+rVV10 relaxed to zero stress. Its lower part is held, and carries three split water molecules. That potential placed the water, and annealed the slab, and r²SCAN+rVV10 then chose among several forms. For this record DFT relaxed all but the 49 held atoms of the slab's 105 (Hf₂₈H₁₄O₆₃), in a periodic cell of 11.05 by 10.82 Å at 92° (1.19 nm²) that is 30 Å high.", "dft": "Plane-wave PAW DFT, with a cutoff of 540 eV (around which the plane waves fade out), the Γ point alone, Gaussian smearing of 0.01 eV and a dipole correction. Each gas is one molecule in a box, at the same cutoff. Structures were converged on r²SCAN+rVV10's own forces, nearly always to 0.04 eV/Å, and to 0.1 unless a doubt says otherwise, by our optimiser, in which a learned potential only chooses the next point. Each energy is then a single point with a search for lower electronic states, magnetic ones included. The values in HSE06-D3(BJ), optB88-vdW, rev-vdW-DF2 and ωB97M-V are such single points on r²SCAN+rVV10's structures, and not those methods' own minima or saddles.", "form": "Its form is the product of a first reaction on the clean face: condensation of its O–H with the face's O–H group. Our rule on r²SCAN+rVV10's rates picked it as the likeliest to last, of the forms that were calculated.", "search": "Molecules were added one at a time, from 620 starts in all, which the potential PET-MAD (PET-MAD-S 1.6, learned from r²SCAN without spin), with D3(BJ) added, relaxed and ranked. In that search each took the lowest site that was left, and the earlier ones kept theirs, though DFT may have preferred other sites at each coverage. The best were also annealed from 450 K with a second learned potential. At each listed coverage DFT took a few steps from the best few of each search, and relaxed the lowest. A lower packing may exist.", "lower_forms": "In r²SCAN+rVV10, a start from the packing of an inhibitor with other tails found the cell with 1 molecule 0.09 eV lower, the cell with 2 molecules 0.16 eV lower, the cell with 3 molecules 0.25 eV lower and the cell with 4 molecules 0.39 eV lower. DFT relaxed each such form, in which molecules or protons have moved, and perhaps some of the face's own atoms and bonds. The energies below are the lowest forms', but the structures, their other properties and the run times are the first search's."}, "known_errors": ["This method's transition states missed our check against measurements: r²SCAN+rVV10 put 18 of 19, mostly of small molecules on silicon and metals, lower against the gas than experiments do, and was off by 0.38 eV on average (76% of their mean size, or 3.7 decades in a rate at 250 °C), and rev-vdW-DF2 by 0.30 eV (59%). A second check judged r²SCAN+rVV10's mean errors by pass marks that we fixed beforehand. Its measurements are mostly of small molecules, and its desorptions mostly of weakly bound ones, near 200 K. The 55 free-energy barriers to desorption from metals were 22% off, mostly too high, which passes, but is no better than guessing one value for all (rev-vdW-DF2 was 30% off, mostly too low, and misses). Without Au and Ag r²SCAN+rVV10's error is 32%, which would miss. The 31 on bare oxides and graphite were 18% off, which passes (rev-vdW-DF2 was 29% off, and misses). The 20 prefactors of desorption were 1.5 decades off, mostly too high, which only just passes, but is no better than guessing one value for all. The 16 free-energy barriers to a first reaction on metals were 26% off, mostly too low, which misses (rev-vdW-DF2 was 26% off, mostly too low, and misses). The 14 free-energy barriers to a layer's decomposition on metals were 51% off, mostly too high, which misses, and is no better than guessing one value for all (rev-vdW-DF2 was 50% off, and misses). The worst was four times too high, in a perfect layer that left its fragments no free site, and 3 more layers gave no value. The 10 chances that a precursor reacts at a collision were 4.2 decades off, too high in 8, which misses, and is no better than guessing one value for all (rev-vdW-DF2 was 4.0 decades off, too high in 8, and misses). About half of those references are our estimates from the dose that saturates a face, whereas the calculation is for its best site. The 12 chances that H₂ or CH₄ reacts at a collision with a metal were 1.6 decades off, too high in 12, which passes (rev-vdW-DF2 was 1.0 decades off, too high in 10, and passes). The 43 full layers' densities were 27% off, which misses. On metals the outcome was right for 42 of 43 molecules that react on heating, and 18 of 27 that leave whole, which misses. Another 5 of its slowest cases hadn't ended. No rate was checked for a precursor of Mo, Ru or Hf, on a native oxide, or for any precursor on a layer.", "Of 30 random early layers that were searched again, twice as hard and from another seed, 28 (nine on conductors) were compared in r²SCAN+rVV10, as the other two had since been given another form. The full layer's count changed in 10 (36%), by one molecule in seven and by two in three, so its density is rough. At the same coverage the mean energy of adding moved by 0.05 eV on average (4% of its mean size), either way. The first molecule's moved by over 0.1 eV in five, and by 0.69 eV (32%) at most.", "This is one patch of 1.2 nm² of one glass, whose sites differ from each other and from other patches'.", "Every molecule takes one form, that of the first on the clean face, and counts only if it lies about as close to the face as that. Later reactions, such as further bonds to the face or cross-links, are left out, as are the barriers to adding each molecule. The cell holds a whole number of molecules, so the density comes in steps of 0.84 per nm². A real layer has disorder and gaps that so small a cell can't show.", "Energies are electronic ones, extrapolated to no smearing, with no zero-point, thermal or entropy terms and no spin–orbit coupling. They hold for this slab and coverage, and the slab's size wasn't varied for this case.", "These are calculated steps on ideal slabs, and no forecast of whether or where a film grows, even where the methods agree. A rule that we built on such steps called 22 of 50 published cases of selective deposition rightly (44%), where always saying “no selectivity” gets 25."], "coverages": {"about": "An energy of adding is the equation's, for each molecule that was added since the row before, and is negative where that is favourable. Heights are those of each molecule's top atom above the clean face's four highest heavy atoms. The hidden share and the widest opening (a circle's diameter) are of the molecules' van der Waals spheres, seen from straight above. The spacing is the mean distance to the nearest molecule's foot. Charges are Bader's, for each molecule's largest fragment. All but the energies are r²SCAN+rVV10's.", "in_order": [{"molecules": 0, "per_nm2": 0.0, "protons_on_the_face": {"O–H": 8}, "dipole_e_Å": 0.45, "levels_from_the_vacuum_eV": {"highest_filled": -5.68, "lowest_empty": -1.4}}, {"molecules": 1, "per_nm2": 0.8, "energy_of_adding_eV": {"r²SCAN+rVV10": -0.68, "rev-vdW-DF2": -0.56, "optB88-vdW": -0.63, "HSE06-D3(BJ)": -0.63, "ωB97M-V": -0.67}, "bonds_to_the_face": {"O–Hf": {"for_each_molecule": 2.0, "mean_Å": 2.29}, "C–Hf": {"for_each_molecule": 1.0, "mean_Å": 2.64}}, "hydrogen_bonds": {"the face's O–H to its O": {"for_each_molecule": 1.0, "mean_Å": 1.96}}, "heights_Å": [2.9], "spacing_Å": 10.8, "hidden_share": 0.12, "widest_opening_Å": 10.2, "charge_e": -0.76, "protons_on_the_face": {"O–H": 7}, "dipole_e_Å": 0.59, "levels_from_the_vacuum_eV": {"highest_filled": -5.6, "lowest_empty": -1.33}}, {"molecules": 2, "per_nm2": 1.7, "bonds_to_the_face": {"O–Hf": {"for_each_molecule": 2.0, "mean_Å": 2.28}, "C–Hf": {"for_each_molecule": 1.0, "mean_Å": 2.62}}, "hydrogen_bonds": {"the face's O–H to its O": {"for_each_molecule": 0.5, "mean_Å": 2.24}}, "heights_Å": [1.5, 3.0], "spacing_Å": 3.5, "hidden_share": 0.23, "widest_opening_Å": 8.0, "charge_e": -0.76, "protons_on_the_face": {"O–H": 6}, "dipole_e_Å": 0.64, "levels_from_the_vacuum_eV": {"highest_filled": -5.54, "lowest_empty": -1.24}}, {"molecules": 3, "per_nm2": 2.5, "bonds_to_the_face": {"O–Hf": {"for_each_molecule": 2.0, "mean_Å": 2.25}, "C–Hf": {"for_each_molecule": 0.7, "mean_Å": 2.62}}, "hydrogen_bonds": {"the face's O–H to its O": {"for_each_molecule": 0.3, "mean_Å": 2.13}}, "heights_Å": [1.2, 1.5, 3.0], "spacing_Å": 4.0, "hidden_share": 0.35, "widest_opening_Å": 6.5, "charge_e": -0.76, "protons_on_the_face": {"O–H": 5}, "dipole_e_Å": 0.6, "levels_from_the_vacuum_eV": {"highest_filled": -5.62, "lowest_empty": -1.5}}, {"molecules": 4, "per_nm2": 3.3, "bonds_to_the_face": {"O–Hf": {"for_each_molecule": 2.0, "mean_Å": 2.25}, "C–Hf": {"for_each_molecule": 0.8, "mean_Å": 2.62}}, "hydrogen_bonds": {"the face's O–H to its O": {"for_each_molecule": 0.2, "mean_Å": 2.1}}, "heights_Å": [1.1, 1.1, 1.5, 3.0], "spacing_Å": 3.5, "hidden_share": 0.46, "widest_opening_Å": 4.8, "charge_e": -0.75, "protons_on_the_face": {"O–H": 4}, "dipole_e_Å": 0.59, "levels_from_the_vacuum_eV": {"highest_filled": -5.64, "lowest_empty": -1.46}}, {"molecules": 5, "per_nm2": 4.2, "bonds_to_the_face": {"O–Hf": {"for_each_molecule": 2.0, "mean_Å": 2.23}}, "hydrogen_bonds": {"the face's O–H to its O": {"for_each_molecule": 0.4, "mean_Å": 1.89}}, "heights_Å": [-1.0, 1.2, 1.6, 1.6, 1.9], "spacing_Å": 3.1, "hidden_share": 0.52, "widest_opening_Å": 4.0, "charge_e": -0.76, "protons_on_the_face": {"O–H": 3}, "dipole_e_Å": 0.51, "levels_from_the_vacuum_eV": {"highest_filled": -5.75, "lowest_empty": -1.88}}, {"molecules": 6, "per_nm2": 5.0, "bonds_to_the_face": {"O–Hf": {"for_each_molecule": 2.3, "mean_Å": 2.28}}, "hydrogen_bonds": {"the face's O–H to its O": {"for_each_molecule": 0.2, "mean_Å": 1.67}}, "heights_Å": [-0.2, 0.6, 0.9, 1.3, 1.6, 1.9], "spacing_Å": 3.2, "hidden_share": 0.65, "widest_opening_Å": 3.6, "charge_e": -0.76, "protons_on_the_face": {"O–H": 2}, "dipole_e_Å": 0.57, "levels_from_the_vacuum_eV": {"highest_filled": -5.68, "lowest_empty": -2.45}}, {"molecules": 7, "per_nm2": 5.9, "bonds_to_the_face": {"O–Hf": {"for_each_molecule": 2.3, "mean_Å": 2.26}}, "heights_Å": [-0.1, 0.6, 1.2, 1.2, 1.5, 1.9, 2.0], "spacing_Å": 3.4, "hidden_share": 0.75, "widest_opening_Å": 3.1, "charge_e": -0.76, "protons_on_the_face": {"O–H": 1}, "dipole_e_Å": 0.45, "levels_from_the_vacuum_eV": {"highest_filled": -5.87, "lowest_empty": -2.52}}, {"molecules": 8, "per_nm2": 6.7, "is": "the full layer", "bonds_to_the_face": {"O–Hf": {"for_each_molecule": 2.4, "mean_Å": 2.27}, "C–Hf": {"for_each_molecule": 0.1, "mean_Å": 2.68}}, "heights_Å": [-0.6, 0.7, 0.7, 1.2, 1.4, 1.5, 1.9, 2.0], "spacing_Å": 3.0, "hidden_share": 0.8, "widest_opening_Å": 2.9, "charge_e": -0.75, "dipole_e_Å": 0.39, "levels_from_the_vacuum_eV": {"highest_filled": -5.99, "lowest_empty": -2.49}}]}, "full_layer": {"criterion": "By our own criterion the layer is full once further molecules would each gain over 1.0 eV less than the first, on average. That is, roughly and within bounds of our own, how much more weakly a molecule could bind and still be taken up and stay at 200 °C.", "molecules": 8, "per_nm2": 6.7, "beyond": "The search saw no open site left of the sort that this form needs.", "count_by_each_method_among_the_listed_coverages": {"r²SCAN+rVV10": 8, "rev-vdW-DF2": 8, "optB88-vdW": 8, "HSE06-D3(BJ)": 8, "ωB97M-V": 8}}, "values": [{"quantity": "the energy of adding the first molecule", "eV": {"r²SCAN+rVV10": -0.68, "rev-vdW-DF2": -0.56, "optB88-vdW": -0.63, "HSE06-D3(BJ)": -0.63, "ωB97M-V": -0.67}, "agreement": "The slab's 5 methods with dispersion agree on the sign, and span 0.12 eV, or 18% of r²SCAN+rVV10's value."}, {"quantity": "the mean energy of adding a molecule, up to the full layer", "eV": {"r²SCAN+rVV10": -0.36, "rev-vdW-DF2": -0.28, "optB88-vdW": -0.35, "HSE06-D3(BJ)": -0.34, "ωB97M-V": -0.38}, "agreement": "The slab's 5 methods with dispersion agree on the sign, and span 0.10 eV, or 28% of r²SCAN+rVV10's value."}], "structure": {"about": "The full layer as r²SCAN+rVV10 relaxed it, in Å, without the hydrogens on carbon. The vacuum lies along +z.", "cell_in_the_plane": [[11.05, 0.0], [-0.3, 10.82]], "molecules": ["O 7.95 7.20 17.56; C 7.32 7.30 18.62; O 6.12 6.94 18.83", "O 2.54 11.31 18.85; C 2.24 10.75 17.82; O 2.97 10.78 16.71", "O 7.90 0.84 17.33; C 6.98 1.19 18.11; O 5.78 1.39 17.81", "O 3.40 4.57 18.77; C 3.17 3.40 18.37; O 3.53 3.01 17.22", "O -1.14 4.03 16.65; C -0.40 3.29 17.33; O 0.72 2.82 17.00", "O 5.99 -3.12 16.26; C 5.60 -1.94 16.49; O 6.20 -0.87 16.24", "O 1.45 7.06 17.69; C 2.16 7.33 18.66; O 3.44 7.34 18.67", "O 6.06 4.18 18.30; C 6.76 4.36 17.30; O 6.33 5.24 16.44"], "atoms_of_the_face_that_they_are_bonded_to": "Hf 4.62 5.94 17.66; Hf 10.31 5.11 14.67; Hf 2.20 10.11 14.65; Hf 7.54 6.69 15.33; Hf 7.91 0.17 15.26; Hf 4.69 1.58 15.94; Hf 1.82 3.19 15.12; Hf 1.87 6.97 15.48"}, "run_times": ["search for a layer's packing with the learned potential PET-MAD and D3(BJ), 9 runs (109 to 141 atoms): 3 to 479 s each on 32 vCPUs (AMD EPYC).", "r²SCAN+rVV10 relaxation, with the learned potential PET-MAD choosing the steps, 3 runs (105 to 119 atoms): 19 to 509 s each on 16 vCPUs (AMD EPYC, Intel Xeon).", "r²SCAN+rVV10 single point, with a search for lower electronic states, 11 runs (105 to 121 atoms): 103 to 490 s each on 16 vCPUs (AMD EPYC, Intel Xeon).", "anneals by molecular dynamics, and relaxations with a learned potential, and not DFT, 8 runs (107 to 121 atoms): 43 to 106 s each on one shared H100.", "r²SCAN+rVV10 start of a relaxation, with the learned potential PET-MAD choosing the steps, 40 runs (107 to 121 atoms): 44 to 446 s each on 16 vCPUs (AMD EPYC, Intel Xeon).", "r²SCAN+rVV10 relaxation of a molecule in the DFT code, with the learned potential PET-MAD choosing the steps, 2 runs (3 to 5 atoms): 29 to 34 s each on 8 vCPUs (AMD EPYC, Intel Xeon).", "r²SCAN+rVV10 single point of a molecule in the DFT code, with a search for lower electronic states, 2 runs (3 to 5 atoms): 18 to 22 s each on 8 vCPUs (AMD EPYC, Intel Xeon).", "search for a layer's weakest molecule with the learned potential PET-MAD and D3(BJ) (137 atoms): 82 s on 16 vCPUs (Intel Xeon).", "rev-vdW-DF2 single point, with a search for lower electronic states, 10 runs (105 to 121 atoms): 43 to 180 s each on 16 vCPUs (AMD EPYC, Intel Xeon).", "optB88-vdW single point, with a search for lower electronic states, 10 runs (105 to 121 atoms): 46 to 90 s each on 16 vCPUs (AMD EPYC, Intel Xeon).", "HSE06-D3(BJ) single point, with a search for lower electronic states (105 atoms): 22 s on one H200.", "ωB97M-V single point, with a search for lower electronic states (105 atoms): 39 s on one H200.", "HSE06-D3(BJ) single point, with a search for lower electronic states, 9 runs (107 to 121 atoms): 420 to 1,459 s each on 16 vCPUs (AMD EPYC, Intel Xeon).", "ωB97M-V single point, with a search for lower electronic states, 9 runs (107 to 121 atoms): 1,235 to 1,775 s each on 16 vCPUs (AMD EPYC).", "rev-vdW-DF2 single point of a molecule in the DFT code, with a search for lower electronic states, 2 runs (3 to 5 atoms): 16 to 17 s each on 8 vCPUs (AMD EPYC, Intel Xeon).", "optB88-vdW single point of a molecule in the DFT code, with a search for lower electronic states, 2 runs (3 to 5 atoms): 16 to 17 s each on 8 vCPUs (AMD EPYC, Intel Xeon).", "HSE06-D3(BJ) single point of a molecule in the DFT code, with a search for lower electronic states, 2 runs (3 to 5 atoms): 17 to 18 s each on 8 vCPUs (AMD EPYC, Intel Xeon).", "ωB97M-V single point of a molecule in the DFT code, with a search for lower electronic states, 2 runs (3 to 5 atoms): 48 to 61 s each on 8 vCPUs (AMD EPYC, Intel Xeon)."]}